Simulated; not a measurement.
{"material": "amorphous SiO₂/largely crystalline HfO₂ with an oxide layer of 75% W and 25% Na", "family": "dipole layers between amorphous silica and largely crystalline hafnia", "design": {"dopant": "W", "codopant": "Na", "share": 25}, "added_cations_1e14_per_cm2": {"Na": 1.81, "W": 5.44}, "method": "Learned potentials made this structure. NEP89 quenched the two films, and PET-MAD relaxed them, and then, with every mass set to 25 u, melted the middle of the stack at 5000 K, held it at 3200 K for 4.5 ps, cooled it to 1400 K in 9 ps and then to 100 K, and relaxed it. r²SCAN at 500 eV (PAW, Γ point, dipole correction) then relaxed it for up to 12 steps, towards 0.12 eV/Å. Atoms tagged 0 stayed where the potentials put them, and those tagged 2 moved as one body. The undoped stacks' and crystalline oxides' values were calculated beforehand in the DFT code, with the same PAW files. A threshold shift is the vacuum step of a blank, which is the same stack with a layer of HfO₂, less this stack's.", "check_against_measurements": "This method missed its check: for six elements, differences between mean shifts were 0.32 V off, where 0.25 was allowed and predicting no change gives 0.44. That supports a large change's direction, and not its size. The other quantities are unchecked. No measured shift was compared for Na. No measured shift was compared for W.", "limits": "There is no silicon channel, gate metal or fixed charge, and the layer was put at the interface by hand. The potentials have no explicit long-range electrostatics. PET-MAD's energies favour large dipoles more than r²SCAN's do, so it probably exaggerates differences between layers. The slab's free faces can set its gap. The melt's height is fixed by an assumed volume for each oxide, which the added thickness mostly repeats.", "note": "This is one small glass. Its step scatters from glass to glass by 0.6 to 1.2 V, depending on the layer, so only the mean of many is a prediction. A state's shares are as the DFT code divides it among the atoms, and another division would give other shares.", "zero_of_the_shifts": "The blank only adds HfO₂ to HfO₂, which should shift nothing, yet its vacuum step lies 0.26 ± 0.05 V from that of the stack with no layer, for an unknown cause. So the zero of these shifts is unsure by about that much, and those from the blank were mostly more negative than the measured ones.", "threshold_shift_of_all_cells_V": {"mean": -0.614, "standard_error": 0.08, "cells": 126, "mean_from_the_stack_with_no_layer": -0.355}, "r2SCAN": {"vacuum_step_hafnia_less_silica_eV": -0.548, "slab_gap_eV": 2.662, "highest_filled_state_shares": {"O": 0.94, "Si": 0.0, "Hf": 0.04, "W": 0.02, "Na": 0.0}, "lowest_empty_state_shares": {"O": 0.36, "Si": 0.0, "Hf": 0.06, "W": 0.57, "Na": 0.0}, "threshold_shift_V": -1.276, "largest_force_left_eV_per_angstrom": 0.115, "dopants": {"Na": {"effective_coordination_number": 3.27, "oxygen_bond_angstrom": 2.362, "share_of_its_oxygens_on_Si": 0.62, "share_of_its_oxygens_on_Hf": 0.25}, "W": {"effective_coordination_number": 4.64, "oxygen_bond_angstrom": 1.849, "share_of_its_oxygens_on_Si": 0.1, "share_of_its_oxygens_on_Hf": 0.72}}, "Si_O_Si_bridges": 46, "oxygens_on_one_Si": 4, "O_O_bonds": 0}, "structure_from_the_learned_potentials": {"cell_angstrom": [10.5, 10.5, 30.0], "elements": "O Si O O O O O O Si Si O O O Si O O O Si O O Si O O O Si Si O Si Si Si Si O O O O O O Si Si O Si O Si O O O O O Si Si O O O Si O O O Si O O Si O Si O O Si Si O O O O O Hf O O O Hf O O O O O O O O O Hf O Hf O O O O O O O Hf O O O O O Hf O Hf O O O Hf O Hf Hf Hf O O O Hf O Hf Hf O O O Hf Hf O Hf O Hf O O Hf O O O Hf O Hf Hf Hf O Hf O O O O W O O O O O W O W O O W O Na O O W Na O O O O O O W", "tags": "110000110001111101010001101100011000100010010101110001001001010101101000212111222211222212122122111221111212222212121111211221222122111112122111111111111111111111111111111", "positions_angstrom": [[2.365, 3.661, 11.212], [0.693, 1.28, 9.2], [7.84, 9.416, 5.646], [8.157, 5.403, 7.435], [1.144, 0.239, 5.893], [3.814, 4.537, 5.633], [6.002, 8.764, 10.361], [6.467, 0.934, 9.794], [5.002, 1.686, 6.168], [2.759, 5.348, 6.596], [5.724, 2.92, 5.422], [5.479, 10.127, 17.049], [4.104, 10.343, 9.692], [3.152, 0.392, 10.881], [7.525, 4.737, 11.535], [6.202, 6.777, 12.162], [7.448, 3.324, 8.944], [9.067, 5.243, 11.324], [1.737, 1.59, 8.015], [2.871, 9.999, 12.198], [8.158, 5.497, 5.808], [0.932, 2.723, 5.695], [3.029, 6.828, 6.014], [9.278, 5.135, 9.716], [10.22, 8.104, 11.629], [9.995, 9.21, 8.698], [9.882, 8.619, 10.159], [0.796, 3.183, 11.427], [6.322, 9.556, 6.212], [4.019, 7.942, 6.63], [8.679, 4.283, 8.486], [5.45, 5.718, 9.931], [9.315, 6.784, 11.826], [1.177, 5.092, 6.495], [6.14, 9.698, 7.83], [0.122, 8.522, 5.65], [10.285, 4.341, 11.939], [4.744, 5.787, 8.492], [5.435, 4.437, 5.877], [9.903, 0.354, 8.748], [6.012, 5.35, 11.429], [5.652, 0.36, 5.552], [0.051, 3.935, 6.273], [4.886, 4.294, 12.038], [9.838, 3.474, 7.667], [4.85, 3.124, 9.808], [8.956, 8.503, 7.686], [1.65, 0.536, 10.295], [2.642, 8.435, 12.523], [6.117, 2.368, 9.078], [4.578, 7.365, 8.067], [5.369, 8.294, 5.798], [9.338, 4.465, 5.319], [5.489, 8.232, 11.852], [8.583, 6.984, 5.408], [2.973, 9.179, 6.539], [0.212, 2.594, 10.024], [1.333, 9.26, 6.496], [5.412, 1.902, 7.714], [3.866, 1.677, 11.648], [9.041, 8.372, 6.064], [3.905, 7.715, 11.852], [1.845, 1.586, 6.395], [9.779, 9.325, 12.65], [5.596, 4.886, 7.439], [3.967, 3.246, 11.174], [5.708, 10.025, 9.383], [3.397, 1.702, 5.986], [1.284, 7.83, 11.877], [3.217, 5.222, 8.179], [0.969, 8.95, 8.053], [6.674, 5.241, 5.178], [6.518, 7.724, 24.395], [8.354, 1.326, 12.205], [10.474, 5.986, 24.769], [3.484, 5.416, 17.336], [0.312, 4.325, 20.675], [9.415, 0.815, 19.222], [2.416, 9.482, 24.816], [5.221, 9.473, 24.765], [2.735, 4.226, 22.992], [0.015, 4.237, 22.805], [4.045, 9.601, 21.103], [2.172, 7.88, 19.224], [2.417, 5.976, 24.81], [7.99, 0.727, 23.004], [6.516, 0.725, 24.392], [7.662, 9.478, 24.822], [2.779, 2.469, 19.471], [0.021, 0.728, 22.809], [8.72, 5.404, 16.905], [10.467, 2.489, 24.759], [2.74, 0.727, 23.001], [4.761, 8.278, 19.063], [5.271, 7.718, 22.807], [7.993, 7.731, 23.011], [6.198, 8.255, 17.479], [6.907, 3.934, 18.751], [9.869, 8.808, 19.062], [5.264, 4.223, 22.799], [2.41, 2.481, 24.811], [4.064, 2.367, 21.16], [5.575, 0.752, 20.694], [10.365, 6.378, 18.743], [5.192, 4.466, 17.352], [0.023, 7.743, 22.816], [9.33, 2.38, 21.235], [7.987, 4.233, 22.999], [3.855, 5.976, 23.282], [7.658, 2.478, 24.81], [9.105, 5.981, 23.295], [1.267, 4.23, 24.389], [1.861, 5.985, 18.431], [5.27, 0.72, 22.804], [9.317, 9.566, 21.224], [5.22, 5.969, 24.761], [5.761, 7.53, 20.694], [1.481, 9.355, 20.964], [0.227, 7.616, 20.564], [8.264, 5.705, 18.963], [5.216, 2.476, 24.758], [9.38, 4.019, 19.285], [1.505, 5.988, 20.657], [1.273, 7.731, 24.399], [1.267, 0.73, 24.393], [4.37, 6.0, 21.129], [3.856, 9.477, 23.287], [7.663, 5.974, 24.82], [9.1, 2.482, 23.285], [7.455, 7.754, 19.262], [10.472, 9.489, 24.78], [3.851, 2.477, 23.281], [1.615, 4.077, 18.988], [6.628, 2.524, 21.013], [6.809, 5.77, 20.547], [8.111, 2.454, 19.622], [9.392, 6.052, 21.103], [6.513, 4.226, 24.387], [0.249, 0.677, 20.765], [9.109, 9.482, 23.299], [2.741, 7.729, 23.004], [5.477, 4.24, 20.694], [1.301, 2.486, 20.902], [8.413, 5.762, 14.132], [2.882, 9.648, 17.56], [7.129, 7.635, 15.68], [2.93, 8.608, 15.968], [2.494, 8.391, 14.144], [4.381, 3.722, 19.093], [5.869, 9.263, 12.963], [6.316, 6.156, 17.671], [9.46, 0.855, 14.627], [4.169, 0.911, 16.934], [6.175, 4.675, 15.488], [2.911, 9.497, 19.602], [4.47, 7.843, 16.123], [0.647, 1.95, 12.533], [7.552, 5.849, 15.625], [7.012, 0.778, 19.222], [7.774, 8.174, 13.592], [1.806, 7.43, 16.624], [4.251, 0.644, 19.068], [8.264, 9.645, 19.37], [4.969, 0.622, 13.59], [5.157, 2.356, 16.552], [1.843, 0.54, 19.415], [2.744, 1.929, 17.475], [6.722, 9.477, 20.785], [7.837, 9.493, 17.626], [3.487, 0.119, 15.391], [9.761, 0.728, 12.96]]}, "structure_after_r2SCAN": {"cell_angstrom": [10.5, 10.5, 30.0], "elements": "O Si O O O O O O Si Si O O O Si O O O Si O O Si O O O Si Si O Si Si Si Si O O O O O O Si Si O Si O Si O O O O O Si Si O O O Si O O O Si O O Si O Si O O Si Si O O O O O Hf O O O Hf O O O O O O O O O Hf O Hf O O O O O O O Hf O O O O O Hf O Hf O O O Hf O Hf Hf Hf O O O Hf O Hf Hf O O O Hf Hf O Hf O Hf O O Hf O O O Hf O Hf Hf Hf O Hf O O O O W O O O O O W O W O O W O Na O O W Na O O O O O O W", "tags": "110000110001111101010001101100011000100010010101110001001001010101101000212111222211222212122122111221111212222212121111211221222122111112122111111111111111111111111111111", "positions_angstrom": [[2.427, 3.596, 11.193], [0.731, 1.229, 9.216], [7.84, 9.416, 5.646], [8.157, 5.403, 7.435], [1.144, 0.239, 5.893], [3.814, 4.537, 5.633], [6.198, 8.713, 10.306], [6.544, 0.907, 9.771], [5.002, 1.686, 6.168], [2.759, 5.348, 6.596], [5.724, 2.92, 5.422], [5.82, 9.195, 16.798], [4.195, 10.256, 9.791], [3.181, 0.282, 10.946], [7.536, 4.649, 11.474], [6.252, 6.699, 12.142], [7.448, 3.324, 8.944], [9.095, 5.166, 11.367], [1.737, 1.59, 8.015], [2.83, 9.832, 12.214], [8.158, 5.497, 5.808], [0.932, 2.723, 5.695], [3.029, 6.828, 6.014], [9.288, 5.1, 9.735], [10.303, 8.006, 11.581], [9.995, 9.21, 8.698], [9.875, 8.59, 10.152], [0.867, 3.124, 11.427], [6.322, 9.556, 6.212], [4.019, 7.942, 6.63], [8.679, 4.283, 8.486], [5.446, 5.659, 9.922], [9.351, 6.724, 11.863], [1.177, 5.092, 6.495], [6.14, 9.698, 7.83], [0.122, 8.522, 5.65], [10.374, 4.295, 11.894], [4.744, 5.787, 8.492], [5.435, 4.437, 5.877], [9.903, 0.354, 8.748], [6.037, 5.276, 11.405], [5.652, 0.36, 5.552], [0.051, 3.935, 6.273], [4.92, 4.227, 12.045], [9.838, 3.474, 7.667], [4.882, 3.029, 9.844], [8.956, 8.503, 7.686], [1.713, 0.46, 10.273], [2.733, 8.212, 12.35], [6.149, 2.333, 9.075], [4.578, 7.365, 8.067], [5.369, 8.294, 5.798], [9.338, 4.465, 5.319], [5.594, 8.164, 11.752], [8.583, 6.984, 5.408], [2.973, 9.179, 6.539], [0.253, 2.528, 10.044], [1.333, 9.26, 6.496], [5.412, 1.902, 7.714], [3.877, 1.583, 11.709], [9.041, 8.372, 6.064], [4.018, 7.689, 11.544], [1.845, 1.586, 6.395], [10.02, 9.214, 12.669], [5.596, 4.886, 7.439], [4.009, 3.15, 11.207], [5.787, 9.99, 9.403], [3.397, 1.702, 5.986], [1.374, 7.658, 11.644], [3.217, 5.222, 8.179], [0.969, 8.95, 8.053], [6.674, 5.241, 5.178], [6.942, 6.752, 24.161], [8.516, 1.148, 12.43], [10.898, 5.013, 24.534], [3.775, 4.436, 17.028], [0.674, 3.36, 20.43], [9.781, -0.162, 18.982], [2.84, 8.509, 24.581], [5.645, 8.501, 24.53], [3.159, 3.254, 22.757], [0.439, 3.265, 22.571], [4.455, 8.623, 20.866], [2.536, 6.923, 18.947], [2.841, 5.003, 24.575], [8.414, -0.245, 22.77], [6.94, -0.248, 24.157], [8.086, 8.506, 24.587], [3.153, 1.529, 19.259], [0.445, -0.244, 22.574], [8.984, 4.467, 16.602], [10.891, 1.516, 24.525], [3.164, -0.246, 22.766], [5.105, 7.334, 18.833], [5.695, 6.746, 22.572], [8.417, 6.759, 22.776], [6.507, 7.329, 17.242], [7.248, 2.976, 18.502], [10.234, 7.836, 18.814], [5.688, 3.251, 22.564], [2.834, 1.508, 24.576], [4.48, 1.4, 20.913], [5.966, -0.201, 20.459], [10.691, 5.412, 18.455], [5.487, 3.534, 17.08], [0.447, 6.77, 22.581], [9.733, 1.413, 20.978], [8.411, 3.26, 22.764], [4.279, 5.003, 23.048], [8.082, 1.505, 24.576], [9.529, 5.009, 23.06], [1.691, 3.258, 24.154], [2.161, 5.032, 18.154], [5.694, -0.252, 22.569], [9.728, 8.584, 20.983], [5.644, 4.997, 24.526], [6.138, 6.56, 20.459], [1.887, 8.368, 20.743], [0.591, 6.656, 20.336], [8.602, 4.742, 18.674], [5.64, 1.504, 24.523], [9.72, 3.078, 19.052], [1.871, 5.037, 20.37], [1.697, 6.759, 24.164], [1.691, -0.242, 24.159], [4.771, 5.04, 20.889], [4.28, 8.504, 23.053], [8.087, 5.002, 24.585], [9.524, 1.509, 23.051], [7.783, 6.789, 18.978], [10.896, 8.517, 24.545], [4.275, 1.505, 23.046], [1.954, 3.119, 18.751], [7.03, 1.568, 20.78], [7.202, 4.811, 20.303], [8.478, 1.498, 19.379], [9.795, 5.094, 20.871], [6.937, 3.253, 24.152], [0.626, -0.282, 20.532], [9.533, 8.509, 23.065], [3.165, 6.757, 22.769], [5.87, 3.282, 20.448], [1.694, 1.528, 20.68], [8.698, 4.886, 13.84], [3.23, 8.73, 17.33], [7.417, 6.746, 15.428], [3.213, 7.746, 15.732], [2.679, 7.776, 13.908], [4.722, 2.83, 18.861], [5.92, 9.178, 12.896], [6.602, 5.214, 17.395], [9.841, 0.686, 14.739], [4.521, -0.004, 16.725], [6.442, 3.799, 15.173], [3.28, 8.522, 19.387], [4.757, 6.964, 15.818], [0.783, 1.901, 12.541], [7.823, 4.96, 15.329], [7.368, -0.17, 18.974], [7.75, 8.092, 13.699], [2.117, 6.52, 16.331], [4.618, -0.299, 18.845], [8.637, 8.686, 19.119], [5.207, 0.595, 13.652], [5.473, 1.455, 16.241], [2.22, -0.424, 19.206], [3.099, 1.01, 17.275], [7.149, 8.514, 20.535], [8.194, 8.544, 17.38], [3.793, -0.712, 15.203], [10.004, 0.6, 13.05]]}, "run_times": ["melt and quench of 2 cells with the learned potential PET-MAD, 64 runs (171 atoms): 2,325 to 6,696 s each on 4 vCPUs (AMD EPYC, Intel Xeon).", "r²SCAN relaxation, 127 runs (171 atoms): 141 to 1,203 s each on 16 vCPUs (AMD EPYC, Intel Xeon).", "HSE06 single point, 4 runs (171 atoms): 728 to 1,085 s each on 16 vCPUs (AMD EPYC, Intel Xeon)."]}